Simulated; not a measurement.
{"formula": "BaSrZn4", "space_group": "Immm", "property": "orbital make-up of the electronic states", "method": {"name": "r²SCAN, with Löwdin's projections of the states", "program": "our DFT code", "known_error": "In our tests on 61 crystals, our DFT code and VASP agreed within 0.05 eV on a centre and 1 point on a share nine times in ten, but another choice of orbitals often changes a share by 10 to 60% of itself, and typically moves a centre by 0.1 eV, or by 0.3 for an early metal's d and 0.7 for a metal's p."}, "notes": ["Our DFT code projects the states on free atoms' orbitals, made orthogonal by Löwdin's method, and our own script averages over energy, so counts and shares are approximate.", "A shell's centre is the mean energy of the middle 80% of its filled states, over all its element's atoms, and its marks are the means around their 10% and 90% points. Its count includes its share of the bonds, so a formally empty shell has one too.", "In our tests against measurement (in arXiv:1505.05245 and arXiv:2007.11150), r²SCAN put the d states of Zn and Cd 1.6 to 3.2 eV too high.", "Energies are from the Fermi level, and states are counted down to −17 eV. A shell may have gaps between its marks, so its centre is a mean and needn't be a level. Weight in a distant band can pull a mark far out, and the centre too.", "Densities of states are of both spins, and are converged to about 5%, except beside narrow peaks and in dips. Those at the Fermi level are averaged over about 0.1 eV, so beside a steep edge they take in its tail.", "The empty d shells of Ba and Sr are projected on for the shares, and not for the counts.", "The d shells of Ba and Sr are wide enough to take in part of the neighbours' states, so their weight at the Fermi level can be too high.", "These states are calculated without spin–orbit coupling, which would split Ba 5p."], "caution": "Some of these results are doubtful; see the notes after them.", "values": {"filled_shells": {"Ba 5p": {"electrons_per_atom": 6.0, "centre_eV": -13.85, "lower_mark_eV": -13.9, "upper_mark_eV": -13.8}, "Zn 3d": {"electrons_per_atom": 10.0, "centre_eV": -7.36, "lower_mark_eV": -7.7, "upper_mark_eV": -7.0}}, "states_at_the_fermi_level_per_eV_per_atom": 0.69, "mean_states_per_eV_per_atom_in_ranges_from_the_fermi_level": {"−1.5 to 0 eV": 0.49, "−0.3 to 0 eV": 0.74, "0 to 0.3 eV": 0.71, "0 to 1.5 eV": 0.7}, "shares_at_the_fermi_level_percent": {"Ba 5d": 27, "Sr 4d": 21, "Zn 3d": 1, "the rest": 51}, "states_at_the_fermi_level_per_eV_per_atom_of_its_element": {"Ba 5d": 1.11, "Sr 4d": 0.88, "Zn 3d": 0.005}}, "structure": {"cell": {"a": 4.556, "b": 7.831, "c": 8.962}, "sites": [["Ba", "2a", 0, 0, 0], ["Sr", "2c", 0.5, 0.5, 0], ["Zn", "8l", 0, 0.334, 0.2449]], "relaxed_in": "r²SCAN", "starting_structure": "a calculated one from the Alexandria database"}, "ground_state": {"method": "r²SCAN", "program": "our DFT code", "energy_above_hull_meV_per_atom": 18, "magnetic_order": "none"}, "notes_on_the_results": {"notes": ["Within 1.5 eV of the Fermi level the density of states, per eV and atom and averaged over about 0.1 eV, is highest (1.03) at +0.80 eV. It stays above half of that from −0.68 to +1.13 eV. Within 1.5 eV of the Fermi level it is lowest (0.25) at −1.45 eV.", "The rest of the states lies in shells that aren't named, such as most elements' outer s, or in no orbital, as between the atoms. At the Fermi level it is so large that the named shells are a poor description. Most metals' empty p shells aren't projected on, so their neighbours' counts and shares take in part of that weight."]}, "run_times": {"this_property": ["Our DFT code, r²SCAN single point with density of states, 2 runs (6 atoms, 9×9×9 k-mesh, 16×16×16 k-mesh for the density of states): 26 to 28 s each on 16 vCPUs (AMD EPYC).", "Of these, the runs added for the analysis of the shells (methods run: r²SCAN) used 6.9 vCPU-minutes.", "Of these, the runs added for the analysis of the Fermi level (methods run: r²SCAN) used 7.5 vCPU-minutes.", "A calculation may also rest on runs that weren't added for it."]}}